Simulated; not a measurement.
{"property": "XPS core-level shifts at a defect", "host": "α-Al₂O₃", "formula": "Al2O3", "space_group": "R-3c", "defect": "P on a site of Al", "symbol": "P_Al(0)", "charge": 0, "series": ["Core-level shifts of P in α-Al₂O₃", "Core-level shifts of the host's atoms around a guest on a site of Al in α-Al₂O₃"], "method": "Every value is calculated by DFT, and not measured, in the plane-wave PAW program VASP 6.6.1. The cell has 190 sites, on a lattice from r²SCAN in our DFT code, with one mean-value k-point, a cutoff of 410 eV and the PAW files Al_GW, O and P_GW. The start is the lowest state of this charge in an earlier search of many sites, shapes and spins, in r²SCAN and HSE06. Its relaxation is in the meta-GGA r²SCAN, as a closed shell. That state's bonds, charges and core levels are used to choose at most three atoms, within 5.5 Å of the defect. On that structure, r²SCAN, the screened hybrid HSE06 and the GGA PBEsol give each one's binding energy as the difference of two total energies (ΔSCF), without and with a whole core hole. Its electron leaves the cell, the valence electrons relax, and the atoms and the other core electrons are held. The hole has no spin, and there is no spin–orbit coupling. Such an energy holds a constant of the PAW file, so only its shift is given, from a reference in the same supercell. Our own code aligns each cell with the perfect one by its far atoms' core levels, and takes out the potential of a charged defect's images, as Kumagai and Oba's point charges (Phys. Rev. B 89, 195205) in the crystal's calculated static permittivity. Bader charges are from critic2, with the smooth valence density summed in the whole density's basins, so they can differ from all-electron ones. The warm-ups start from neutral atoms' density, which in a charged cell draws a harmless warning from VASP's mixer (BRMIX).", "definitions": "A positive shift is to a higher binding energy. It's that between two peaks of one sample, with one Fermi level, in the limit of few defects. A defect that moves the Fermi level also moves all the peaks together, which isn't counted. A charged defect's own potential is counted, with no screening by free carriers or by a nearby defect of the other sign. The initial-state part is from the Kohn–Sham core level in the ground state, and the screening part is the rest, which is negative where the electrons screen the hole better than at the reference. The final state is the one that an SCF with a closed shell reached, and there are no satellites, widths or intensities. Few atoms lie beside a dilute defect, so a shift doesn't show that its peak could be seen. A small v is a vacancy.", "lab_check": "This method missed its lab check, whose mark was a mean miss of 25%. On 36 shifts of a host's atom with one or two known bonds changed, r²SCAN's mean miss was 0.63 eV, or 56% of the measured shifts' mean size (59% in HSE06 and 52% in PBEsol). Of the 34 that were measured at 0.3 eV or more, it gave 33 the right sign and 1 almost no shift, but it gave the smaller shift of Si–H in silicon the wrong sign. All are lines of O, C, Si, Ge or As, so no metal's line was checked, and none was measured at a lone defect in a bulk crystal. They are of the same bond at a surface, at an interface or in a film, where its strain, screening and charge differ. Our shift was too large in 13 of the 14 where our defect was charged (mostly O–H), and too small in 15 of the 22 where it was neutral. On 6 shifts between two forms of a guest, mostly in heavily doped or implanted samples, r²SCAN's mean miss was 2.55 eV (89%), with every sign right. Most of that miss is from two shifts in SiO₂ between forms of opposite charge, which it made about 2.5 times too large.", "known_error": "In our tests in r²SCAN, a cell about twice as large moved 35 shifts at 16 charged defects by a mean 0.02 eV (1.5% of their mean size) and at most 0.08, and 12 shifts at 6 neutral ones by a mean 0.04 eV (6%) and at most 0.15, at a deep defect in silicon. A cutoff of 600 eV with harder PAW files for the light elements moved 20 shifts by a mean 0.01 eV (0.7%). Like atoms' core levels in the perfect cells differ by up to 0.04 eV, and mostly by under 0.01, so a shift of under 0.1 eV means little. Searching 47 defects again, with three times the random moves, found a state that was over 0.1 eV lower at 5 of their 154 stable charges (3%), all in oxides.", "notes": ["In our tests on a few gas molecules, the frozen core of this PAW file for P made P 2p shifts about 8% larger than all-electron ΔSCF's in PySCF."], "lines": [{"line": "P 2p", "atom": "P1", "which": "the defect's own P", "neighbours_in_r²SCAN": "3 O at 1.73 Å", "Bader_charge_in_r²SCAN_e": 2.13, "against": "the line of P_Al(+2) in the same crystal", "shift_eV": {"r²SCAN": -3.89, "HSE06": -3.72, "PBEsol": -3.62}, "agreement_between_methods": "The three methods agree on the sign. They span 0.27 eV, or 7% of their mean size.", "parts_in_r²SCAN_eV": {"initial_state": -4.26, "screening": 0.37}, "alignment_and_images_included_in_r²SCAN_eV": -0.66, "reference_sites_in_r²SCAN": [{"neighbours": "6 O at 1.69 to 1.81 Å", "Bader_charge_e": 3.58}]}, {"line": "O 1s", "atom": "O4", "which": "the O whose bonds the defect changes most, or one of several such, which is on or near a site of its own, 1.7 Å from the nearest part of the defect", "neighbours_in_r²SCAN": "1 P at 1.73 Å and 3 Al at 1.88 to 2.18 Å", "Bader_charge_in_r²SCAN_e": -1.61, "against": "the line of O in the perfect crystal", "shift_eV": {"r²SCAN": 0.64, "HSE06": 0.66, "PBEsol": 0.57}, "agreement_between_methods": "The three methods agree on the sign. They span 0.09 eV, or 14% of their mean size.", "parts_in_r²SCAN_eV": {"initial_state": 1.21, "screening": -0.57}, "alignment_and_images_included_in_r²SCAN_eV": 0.03, "reference_sites_in_r²SCAN": [{"neighbours": "4 Al at 1.86 to 1.97 Å", "Bader_charge_e": -1.67}]}, {"line": "O 1s", "atom": "O7", "which": "of the O at and around the defect, the one with the largest negative initial-state shift, which is on or near a site of its own, 2.4 Å from the nearest part of the defect", "neighbours_in_r²SCAN": "3 Al at 1.78 to 1.92 Å", "Bader_charge_in_r²SCAN_e": -1.61, "against": "the line of O in the perfect crystal", "shift_eV": {"r²SCAN": -1.1, "HSE06": -1.09, "PBEsol": -1.02}, "agreement_between_methods": "The three methods agree on the sign. They span 0.08 eV, or 7% of their mean size.", "parts_in_r²SCAN_eV": {"initial_state": -0.87, "screening": -0.23}, "alignment_and_images_included_in_r²SCAN_eV": 0.03, "reference_sites_in_r²SCAN": [{"neighbours": "4 Al at 1.86 to 1.97 Å", "Bader_charge_e": -1.67}]}], "structure_in_r²SCAN": {"shape": "One P lies on a 6-fold site of Al, with 3 O at 1.73 Å.", "largest_force_eV_per_Å": 0.02, "triplet_above_the_closed_shell_at_this_structure_and_k_point_eV": 3.88, "nearest_and_most_shifted_atoms": {"columns": "atom, x, y and z (Å from the defect's middle), Bader charge (e), and initial-state shift (eV; Al 2p, O 1s and P 2p) from its own site in the perfect crystal, or for one of the defect's own atoms from its reference", "rows": ["P1 0.000 0.000 0.000 +2.13 -4.26", "O2 -0.714 1.408 0.709 -1.61 +1.21", "O3 1.576 -0.085 0.710 -1.61 +1.21", "O4 -0.863 -1.322 0.708 -1.61 +1.21", "O5 -1.617 -0.060 -1.777 -1.61 -0.87", "O6 0.756 1.431 -1.777 -1.61 -0.87", "O7 0.860 -1.370 -1.777 -1.61 -0.87", "Al8 0.000 0.000 -2.805 +2.52 -0.37", "Al9 2.371 -1.418 -0.826 +2.51 +0.05", "Al10 0.042 2.763 -0.827 +2.51 +0.05", "Al11 -2.414 -1.345 -0.827 +2.51 +0.05", "O12 1.643 -2.623 0.565 -1.67 +0.14", "O13 1.450 2.734 0.566 -1.67 +0.13", "O14 -3.093 -0.111 0.565 -1.67 +0.13", "Al15 0.034 -2.789 1.470 +2.51 +0.17", "Al16 2.399 1.424 1.471 +2.51 +0.16", "Al17 2.392 1.396 -2.481 +2.51 -0.38", "Al18 0.013 -2.770 -2.481 +2.51 -0.38"]}, "references": {"P_Al(+2)": "One P lies on a 6-fold site of Al, with 6 O at 1.69 to 1.81 Å."}, "primitive_cell_Å": ["-4.7596 0.0000 0.0000", "2.3798 -4.1219 0.0000", "-2.3798 1.3740 4.3321"], "supercell_matrix": [[-2, -3, -1], [0, 2, -1], [3, 0, -1]], "nearest_image_Å": 12.7}, "run_times": ["r²SCAN relaxation in VASP, with core levels and a triplet's single point, 2 runs (190 atoms): 815 to 874 s each on 16 vCPUs (AMD EPYC).", "r²SCAN relaxation of the perfect cell in VASP, with core levels and Bader charges (190 atoms): 284 s on 16 vCPUs (AMD EPYC).", "r²SCAN single point in VASP, and its Bader charges in critic2, 3 runs (190 atoms): 154 to 226 s each on 16 vCPUs (AMD EPYC, Intel Xeon).", "r²SCAN single points without a core hole and with each, in VASP, from a semilocal warm-up, 3 runs (190 atoms): 305 to 571 s each on 16 vCPUs (AMD EPYC, Intel Xeon).", "HSE06 single point without a core hole, in VASP, from a semilocal warm-up, 3 runs (190 atoms): 927 to 1,540 s each on 16 vCPUs (AMD EPYC, Intel Xeon).", "HSE06 single point with a core hole, in VASP, from a semilocal warm-up, 5 runs (190 atoms): 895 to 1,508 s each on 16 vCPUs (AMD EPYC, Intel Xeon).", "PBEsol single points without a core hole and with each, in VASP, from a semilocal warm-up, 3 runs (190 atoms): 157 to 334 s each on 16 vCPUs (AMD EPYC, Intel Xeon).", "PBEsol single point without a core hole, in VASP, from a semilocal warm-up (190 atoms): 63 s on 16 vCPUs (Intel Xeon)."]}